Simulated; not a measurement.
{"formula": "CaAlSiO4F", "space_group": "C2/c", "property": "point defect", "of": {"defect": "interstitial H"}, "method": {"name": "r²SCAN supercell at one k-point, searched from several starting structures in PBEsol, corrected for its size, and set against HSE06's band edges", "program": "VASP 6.6.1, with our DFT code for the band edges and the permittivity, and pydefect 0.10.1 for the correction", "known_error": "Hydrogen's levels were 0.07 eV from measured ones on average in eight semiconductors, though in wide gaps it came out deep where a shallow state is also seen; formation energies were 0.5 eV off for Schottky and Frenkel pairs, nearly all in halides, and a like calculation of neutral oxygen vacancies was 0.8 eV off."}, "notes": ["Charges from +1 to −1 were calculated, in a supercell of 80 atoms whose images lie 9.8 Å apart. There, at one mean-value k-point, away from Γ, VASP relaxed eleven defect structures with PBEsol, and then, with r²SCAN, the best at each charge that the defect held. A relaxation stops, often at its first step in the second functional, once it is predicted to gain under 4 meV more in the first or 8 meV in the second, and that gain is counted. One that runs out of steps may have up to 50 meV left. The size correction (after Kumagai and Oba) uses a static permittivity of 7.2 to 12.4 by axis.", "Only its likeliest places were calculated, so a lower one may have been missed. Only the nearest neighbours are listed, so longer bonds may be left out. HSE06 often makes so wide a gap too narrow, by a few tenths of an eV or, in the widest, by over 2 eV, so levels may lie further from one edge or both than is given, and one just inside the true gap may be missed. The edges' error also passes into the formation energies of charged states, and of those with a shallow or localised carrier.", "The remaining notes are on the crystal's structure and ground state.", "The gap in r²SCAN is typically 20 to 30% too narrow, by our tests."], "structure": {"cell": {"a": 6.445, "b": 8.503, "c": 6.923, "beta": 114.81}, "sites": [["Ca", "4e", 0, 0.3356, 0.25], ["Al", "4a", 0, 0, 0], ["Si", "4e", 0, 0.6855, 0.25], ["O", "8f", 0.0981, 0.2054, 0.6113], ["O", "8f", 0.196, 0.4345, 0.9075], ["F", "4e", 0, 0.0676, 0.25]], "relaxed_in": "r²SCAN", "starting_structure": "a measured one from the Crystallography Open Database"}, "values": {"host_band_gap_eV": 7.27, "stable_charges": [1, -1], "transition_levels": [{"charges": "+1/-1", "above_valence_band_eV": 4.66, "below_conduction_band_eV": 2.61}], "formation_energy_with_fermi_level_at_valence_band_top_eV": {"+1": -1.87, "0": 3.56, "-1": 7.44}, "formation_energy_with_fermi_level_in_mid_gap_eV": 1.76, "growth_for_these_energies": {"favours_the_defect": "most", "chemical_potentials_from_elements_at_0_K_eV": {"H": -0.71}, "in_equilibrium_with": ["H₂ gas at 1000 K and 1 bar"]}}, "ground_state": {"method": "r²SCAN", "program": "our DFT code", "energy_above_hull_meV_per_atom": 0, "magnetic_order": "none"}, "notes_on_the_results": {"notes": ["Aligned by the mean electrostatic potential, HSE06's valence-band top lies 0.85 eV below r²SCAN's, and its conduction-band bottom 0.23 eV above r²SCAN's, whose gap is 6.18 eV with the supercell's settings. Unless it is said below, a deep level stays put while those edges move, so its depth changes by that edge's shift.", "The level (+1/−1) takes more than one electron at once (negative U), and there the charge 0 lies 0.77 eV higher.", "At a charge of +1, it has 1 O at 0.99 Å. At a charge of −1, it has 1 Si at 1.62 Å and 2 Ca at 2.25 Å.", "H₂ is taken as no richer than at 1000 K and 1 bar, and all else is at 0 K. Steam and hydrogen's other gaseous compounds are counted only as solids at 0 K, so in a crystal that hydrogen reduces easily the true formation energy is higher. With the Fermi level less than 1.87 eV above the valence-band top its energy is below zero, so it would form until it had pushed the Fermi level back."]}, "run_times": {"this_property": ["Our DFT code, r²SCAN single point (16 atoms, 63 k-points): 8 s on 4 vCPUs (AMD EPYC).", "Our DFT code, HSE06 single point (16 atoms, 30 k-points): 19 s on 16 vCPUs (AMD EPYC).", "Our DFT code, r²SCAN single point with band energies (16 atoms, 135 k-points, bands at 4 k-points): 17 s on 4 vCPUs (AMD EPYC).", "Our DFT code, r²SCAN DFPT Γ-point phonons, permittivity and Born charges with their ground state (16 atoms, 63 k-points, further k-points of its own for the field's response): 32 s on 16 vCPUs (AMD EPYC).", "pydefect, finite-size charge corrections, 11 runs: 1 to 3 s each on 4 vCPUs (AMD EPYC), summing to 19 s.", "Its runs, timed or not, include those on the perfect crystal, and any on an element, but not those behind its hull of competing phases."]}}